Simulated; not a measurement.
{"formula": "BaMg2As2", "space_group": "I4/mmm", "property": "Bader charges", "method": {"name": "r²SCAN+rVV10, with Bader's analysis of the density", "program": "our DFT code", "known_error": "In our tests on over 100 crystals, our DFT code's and VASP's mean charges of an element differed by 0.01 e in the median, and by about 0.3 e at most, in perchlorates, where our DFT code's match a calculation with all the electrons."}, "notes": ["A Bader charge is not an oxidation state: in a salt it's usually smaller, and in an alloy it also counts how the atoms share the space.", "Our own script averages the atoms' charges, and gives any maximum of the density on a bond between two like atoms of a non-metal or metalloid to those atoms."], "caution": "The crystal's structure or ground state is in some doubt; see the notes after the results.", "values": {"mean_charges_e": {"Ba": 1.41, "Mg": 1.58, "As": -2.28}, "mean_basin_volumes_Å3": {"Ba": 29.1, "Mg": 6.5, "As": 42.8}}, "structure": {"cell": {"a": 4.314, "c": 13.715}, "sites": [["Ba", "2a", 0, 0, 0], ["Mg", "4d", 0, 0.5, 0.25], ["As", "4e", 0, 0, 0.3637]], "relaxed_in": "r²SCAN+rVV10", "starting_structure": "a calculated one from the Alexandria database"}, "ground_state": {"method": "r²SCAN+rVV10", "program": "our DFT code", "energy_above_hull_meV_per_atom": 30, "magnetic_order": "none"}, "notes_on_the_results": {"notes": ["The remaining notes are on the crystal's structure and ground state.", "The crystal lies 30 meV per atom above another structure of this formula, one from the Materials Project in space group P-3m1.", "At its size, the gap in r²SCAN+rVV10 is typically 20 to 40% too narrow, by our tests, and can be under half the real one."]}, "run_times": {"this_property": ["Our DFT code, r²SCAN+rVV10 single point with Bader charges (5 atoms, 288 k-points): 8 s on 4 vCPUs (AMD EPYC)."]}}